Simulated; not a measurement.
{"formula": "CsMgMnBr5", "space_group": "C2/c", "property": "refractive index and optical absorption", "method": {"name": "r²SCAN+U+rVV10 by independent particles, moved to HSE06's gap, without excitons, local fields, phonons or spin–orbit coupling", "program": "dft", "known_error": "We have no test on magnets, and in our tests on 54 other crystals with direct gaps over 1.2 eV, it missed the refractive index measured below the gap by 3% on average."}, "notes": ["In a magnet one shift for all transitions is crude, and those within an ion's own shell, which colour many such crystals, are missing.", "The onsets share the error of HSE06's gap. We have no test on such salts of divalent manganese, and in our tests on ten ionic halides without moments, to which it gave 4 to 6 eV, HSE06 was 1.1 to 2.6 eV narrower than the measured band gap.", "The remaining notes are on the crystal's structure and ground state.", "In our tests on five chlorides and bromides, the gap in r²SCAN with a U was up to 1.5 eV too narrow.", "r²SCAN+U+rVV10 can choose the wrong magnetic order, or give one to a crystal that really has none."], "values": {"refractive_index_at_long_wavelengths": 1.77, "electronic_permittivity": 3.15, "refractive_index_at_589_nm": 1.81, "refractive_index_at_589_nm_by_polarisation": {"at 15° from a": 1.79, "along b": 1.81, "at 35° from c": 1.83}, "birefringence_at_long_wavelengths": 0.031, "birefringence_at_589_nm": 0.035, "abbe_number": 32, "onset_of_direct_absorption_at_1_per_μm_eV": 4.87, "onset_above_band_gap_eV": 0.07, "onset_of_direct_absorption_at_10_per_μm_eV": 5.32, "direct_absorption_at_589_nm_per_μm": 0, "efficiency_of_an_ideal_solar_cell_0.5_μm_thick_by_direct_absorption_percent": 0.0}, "structure": {"cell": {"a": 9.287, "b": 12.507, "c": 9.712, "beta": 110.25}, "sites": [["Cs", "4e", 0, 0.3487, 0.25], ["Mg", "4a", 0, 0, 0], ["Mn", "4e", 0, 0.6893, 0.25], ["Br", "4e", 0, 0.0656, 0.25], ["Br", "8f", 0.1084, 0.1958, 0.5976], ["Br", "8f", 0.1974, 0.4208, 0.9453]], "relaxed_in": "r²SCAN+U+rVV10 (U = 1.7 eV on Mn)", "starting_structure": "a calculated one from the Alexandria database"}, "ground_state": {"method": "r²SCAN+U+rVV10", "program": "dft", "energy_above_hull_meV_per_atom": 84, "magnetic_order": "antiferromagnetic"}, "notes_on_the_results": {"notes": ["Every transition is moved up by 0.58 eV, which makes the least direct gap 4.80 eV, as in HSE06. That is also its band gap.", "The transition across r²SCAN+U+rVV10's least direct gap is allowed: its Kane energy 2|p|²/m is 1.54 eV, as a mean over polarisations. Another strong transition lies only 0.14 eV higher, and isn't counted.", "Some polarisation reaches 1 per μm at 4.81 eV, and at 4.95 eV all of them do, a spread of 0.14 eV. The first polarisation lies perpendicular to the bc plane and the last along b, 90° apart.", "Up to 12 eV, the mean ε₂, smoothed by 0.1 eV, has peaks of 2.6 at 6.1 eV, 4.6 at 8.4 eV and 4.5 at 9.3 eV."]}, "run_times": {"this_property": ["HSE06 single point with band energies (32 atoms, 6 k-points, bands at 7 k-points, spin-polarised): 93 s on 32 vCPUs (Intel Xeon).", "r²SCAN+U+rVV10 single point with independent-particle optics (32 atoms, 48 k-points, 24-point k-mesh for the optics, 339 bands, k·p interpolation between the k-points, spin-polarised): 6.0 min on 16 vCPUs (Intel Xeon).", "r²SCAN+U+rVV10 single point with independent-particle optics (32 atoms, 48 k-points, 1 k-point for the optics, 105 empty bands, spin-polarised): 3.1 min on 16 vCPUs (Intel Xeon).", "Together these used 3.3 vCPU-hours."]}}